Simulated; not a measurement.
{"formula": "ErAu3", "space_group": "Pmmn", "property": "relaxed structure and formation energy", "method": {"name": "r²SCAN", "program": "our DFT code", "known_error": "On compounds of trivalent lanthanides with 4f in the core in our tests, it missed measured volumes by 1.5% and five formation enthalpies by 0.1 eV per atom on average. Its competing phases and elements may have used one too. Put on one zero, their energies agreed within 0.13 meV per atom in nine of ten, but about one magnetic run in fifty ended in another state."}, "notes": ["A learned potential took the relaxation's first steps, and DFT finished it. No distortion of lower symmetry was looked for, except any that an order of spins or orbitals brings, so the crystal may be unstable against one.", "The values with spin–orbit coupling rest on a further run, with no atom moved. All the others leave it out. The coupling's change in the states at the Fermi level is from a coarse mesh of k-points, which in our tests left it up to 0.06 per eV per atom off.", "The hull is built from a list of measured and predicted phases of these elements, in the same method. Most of those were relaxed by a learned potential and then loosely by DFT, which in a few left the potential's cell as it was.", "The states at the Fermi level are averaged over about 0.1 eV.", "A label such as Au1 counts that element's sites, in the structure's order.", "Er is calculated as trivalent, with its 4f electrons held in the core, so their moment and levels are left out. Its PAW file is pslibrary's, regenerated with an added f projector that was set by agreement with VASP.", "Its values with spin–orbit coupling are our DFT code's without it, plus the changes that VASP finds in r²SCAN, since our DFT code can't add it with our PAW files that hold 4f electrons in the core."], "caution": "Some of these results are doubtful; see the notes after them.", "values": {"formation_energy_eV_per_atom": -0.786, "energy_above_hull_meV_per_atom": 0, "band_gap_eV": 0.0, "states_at_fermi_level_per_eV_per_atom": 0.32, "unenhanced_sommerfeld_coefficient_mJ_per_K2_per_mol_of_atoms": 0.74, "density_g_per_cm3": 16.29, "volume_Å3_per_atom": 19.32, "magnetic_order_without_4f_moments": "none", "formation_energy_with_spin_orbit_eV_per_atom": -0.78, "band_gap_with_spin_orbit_eV": 0.0, "states_at_fermi_level_with_spin_orbit_per_eV_per_atom": 0.33, "dimensions_of_bonding": 3, "is_polar": false, "nearest_neighbours_Å": {"Au–Au": 2.93, "Er–Au": 2.96}, "neighbours": {"Er": "12 Au at 2.96 to 3.05 Å [anticuboctahedron]", "Au1": "8 Au (2 at 2.93, 2 at 2.96 and 4 at 3.07 Å) and 4 Er (2 at 2.98 and 2 at 3.05 Å) [anticuboctahedron]", "Au2": "8 Au at 2.93 to 3.12 Å and 4 Er (1 at 2.96, 1 at 3.01 and 2 at 3.05 Å) [anticuboctahedron]"}, "lowest_mixture_of_other_formulas": [{"formula": "ErAu4", "space_group": "I4/m", "share_of_atoms": 0.625, "formation_energy_eV_per_atom": -0.65, "structure_is_from": "the Materials Project"}, {"formula": "ErAu2", "space_group": "I4/mmm", "share_of_atoms": 0.375, "formation_energy_eV_per_atom": -0.96, "structure_is_from": "the Materials Project"}], "energy_above_that_mixture_meV_per_atom": -19}, "structure": {"origin_choice": 2, "cell": {"a": 4.98, "b": 6.097, "c": 5.09}, "sites": [["Er", "2a", 0.25, 0.25, 0.1557], ["Au", "2b", 0.25, 0.75, 0.1644], ["Au", "4e", 0.25, 0.506, 0.6614]], "relaxed_in": "r²SCAN", "before_relaxation": {"source": "a calculated one from the Materials Project", "space_group": "Pmmn", "origin_choice": 2, "cell": {"a": 4.967, "b": 6.125, "c": 5.095}, "sites": [["Er", "2a", 0.25, 0.25, 0.1543], ["Au", "2b", 0.25, 0.75, 0.1651], ["Au", "4e", 0.25, 0.506, 0.6609]]}}, "notes_on_the_results": {"notes": ["The formation energy is relative to hcp Er (with weak ferromagnetic 5d moments in r²SCAN; another order or stacking of that metal may lie slightly lower) and fcc Au.", "Learned potentials relaxed some other structures of this formula and put them higher, and DFT didn't calculate them, so one may still be lower. The nearest are in space groups Cmcm and Fm-3m, and are estimated to lie about 45 and 65 meV per atom higher.", "The relaxed crystal is itself among the listed phases, one from the Materials Project, and the Materials Project or the COD lists a sample in its space group.", "Formation energies here have false steps from one lanthanide to the next. The energy above the hull mostly cancels these steps. These calculations overstate the lanthanides' contraction. In our r²SCAN tests against measured cells, insulators' volumes were typically 2% too large with Pr or Nd and 1 to 2% too small with Dy to Tm, against 0.5% too large with Y, La or Lu.", "No lower state came from starting with parallel spins."]}, "run_times": {"relaxation_and_ground_state": ["The learned potential PET-OMat, first guess at the structure, which DFT may not use (8 atoms): 13 s on 4 vCPUs (Intel Xeon).", "Our DFT code, r²SCAN single point, 5 runs (8 atoms): from 6 s (72 k-points, spin-polarised) to 12 s (200 k-points, spin-polarised, light settings) on 4 vCPUs (AMD EPYC), summing to 47 s.", "Our DFT code, r²SCAN relaxation, 2 runs (8 atoms): 7 s (240 k-points, 7 steps) and 10 s (588 k-points, 6 steps) on 16 vCPUs (AMD EPYC).", "Our DFT code, r²SCAN single point with band energies (8 atoms, 300 k-points, bands at 255 k-points): 9 s on 16 vCPUs (AMD EPYC)."]}}